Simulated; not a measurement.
{"formula": "Sc5Rh4Ga", "space_group": "P4/mmm", "property": "plasma frequency and Fermi velocity", "method": {"name": "r²SCAN", "program": "The DFT code and BoltzTraP2 26.3.1", "known_error": "In our tests on 28 metals, its plasma frequencies missed the measured ones by 13% in the median and were mostly too high, most of all in the magnets Fe and FeSn, at 1.7 and 2.6 times the measured."}, "notes": ["BoltzTraP2 interpolated the bands from 5220 irreducible k-points. The sums over the Fermi surface are at 300 K, without spin–orbit coupling. The plasma frequency is Drude's, unscreened. All electrons are taken to have one mean free path λ, which isn't calculated. Correlations that make electrons heavier are left out."], "values": {"plasma_frequency_eV": 3.63, "rms_fermi_velocity_1e5_m_per_s": 5.17, "resistivity_times_mean_free_path_1e-16_ohm_m2": 20.5, "lowest_plasma_frequency_eV": 3.6, "highest_plasma_frequency_eV": 3.7, "resistivity_times_mean_free_path_along_best_axis_1e-16_ohm_m2": 19.3, "resistivity_times_mean_free_path_along_worst_axis_1e-16_ohm_m2": 23.3}, "structure": {"cell": {"a": 3.227, "c": 16.303}, "sites": [["Sc", "1a", 0, 0, 0], ["Sc", "2g", 0, 0, 0.1963], ["Sc", "2g", 0, 0, 0.392], ["Rh", "2h", 0.5, 0.5, 0.0983], ["Rh", "2h", 0.5, 0.5, 0.2962], ["Ga", "1d", 0.5, 0.5, 0.5]], "relaxed_in": "r²SCAN", "starting_structure": "a calculated one from the Open Quantum Materials Database"}, "ground_state": {"method": "r²SCAN", "program": "dft", "energy_above_hull_meV_per_atom": 9, "magnetic_order": "none"}, "notes_on_the_results": {"notes": ["The plasma frequency is 3.60 eV in the ab plane and 3.70 along c, with a root mean square of 3.63. On their own k-mesh, these sums have 0.32 states per eV and atom at the Fermi level.", "The resistivity times λ is 19.3 × 10⁻¹⁶ Ω m² in the ab plane and 23.3 along c, with a harmonic mean of 20.5."]}, "run_times": {"this_property": ["r²SCAN single point with band energies (10 atoms, 288 k-points, bands at 56 k-points): 21 s on 4 vCPUs (AMD EPYC).", "r²SCAN single point with band energies, 15 runs (10 atoms, 288 k-points): from 10 s (bands at 320 k-points) to 32 s (bands at 1,044 k-points) on 16 vCPUs (AMD EPYC), summing to 5.2 min.", "BoltzTraP2, band interpolation and Boltzmann transport, 5 runs (10 atoms, 9 bands): from 11 s (132 irreducible k-points) to 45 s (1,965 irreducible k-points) on 4 vCPUs (AMD EPYC), summing to 98 s.", "BoltzTraP2, band interpolation and Boltzmann transport (10 atoms, 9 bands, 5,220 irreducible k-points): 2.3 min on 32 vCPUs (AMD EPYC).", "Together these used 2.7 vCPU-hours."]}}